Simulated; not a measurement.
{"formula": "LiTl2EuCl6", "space_group": "P2_1/c", "property": "Bader charges", "method": {"name": "r²SCAN+rVV10, with Bader's analysis of the density", "program": "our DFT code", "known_error": "In our tests on over 100 crystals, our DFT code's and VASP's mean charges of an element differed by 0.01 e in the median, and by about 0.3 e at most, in perchlorates, where our DFT code's match a calculation with all the electrons."}, "notes": ["A Bader charge is not an oxidation state: in a salt it's usually smaller, and in an alloy it also counts how the atoms share the space.", "Our own script averages the atoms' charges, and gives any maximum of the density on a bond between two like atoms of a non-metal or metalloid to those atoms.", "The values leave out spin–orbit coupling.", "The remaining notes are on the crystal's structure and ground state.", "r²SCAN puts Eu's filled 4f levels too high, which narrows the gap of a compound of divalent Eu or closes it, and its volume can be 5% too small. It also binds trivalent Eu too weakly, by about 0.6 eV for each Eu atom beyond its usual error, in our test against measurement.", "Beside the open 4f shell of trivalent Ce, Eu or Yb, the gap in r²SCAN+rVV10 usually opens at the 4f levels, and was 4 to 8 times too narrow in our tests on five oxides.", "r²SCAN+rVV10 can choose the wrong magnetic order, or give one to a crystal that really has none."], "caution": "The crystal's structure or ground state is in some doubt; see the notes after the results.", "values": {"mean_charges_e": {"Li": 0.92, "Tl": 0.78, "Eu": 1.97, "Cl": -0.74}, "mean_basin_volumes_Å3": {"Li": 3.7, "Tl": 30.7, "Eu": 16.7, "Cl": 30.7}}, "structure": {"cell": {"a": 7.194, "b": 7.239, "c": 12.465, "beta": 124.94}, "sites": [["Li", "2a", 0, 0, 0], ["Tl", "4e", 0.2334, 0.0551, 0.7459], ["Eu", "2d", 0.5, 0, 0.5], ["Cl", "4e", 0.1599, 0.2094, 0.4644], ["Cl", "4e", 0.2495, 0.6996, 0.4604], ["Cl", "4e", 0.3182, 0.0039, 0.2427]], "relaxed_in": "r²SCAN+rVV10", "starting_structure": "a guess, made by putting other elements into another crystal's structure, and relaxing or resizing it with learned potentials"}, "ground_state": {"method": "r²SCAN+rVV10", "program": "our DFT code", "energy_above_hull_meV_per_atom": 52, "magnetic_order": "antiferromagnetic", "kind_of_order_is_decided_in_this_method": false}, "notes_on_the_results": {"notes": ["The remaining notes are on the crystal's structure and ground state.", "The crystal's relaxation began in space group P-1 with 20 atoms in the primitive cell, and ended within 0.03 Å of the higher symmetry of space group P2_1/c.", "Its Eu has a moment of about 6 μB, which marks it as trivalent, or nearly so. The real trivalent ion has no moment in its ground state, since its orbital moment, which is left out here, cancels its spin. r²SCAN+rVV10 also puts its one empty majority-spin 4f level at or just above the Fermi level, which closes any real gap or makes it far too narrow.", "The magnetic order is undecided, since the lowest states are too close to rank with confidence. The spins lie 7.2 Å or more apart and hardly couple, so they would be paramagnetic at all but the lowest temperatures.", "The gap depends on the order: in r²SCAN+rVV10 and on the same k-points, another state, with a net moment of 6.0 μB per formula unit, has a gap that is 0.06 eV narrower.", "The ground state's band edges weren't searched for again with spin–orbit coupling, so its gap with that may be too wide."]}, "run_times": {"this_property": ["Our DFT code, r²SCAN+rVV10 single point with Bader charges (40 atoms, 36 k-points, spin-polarised): 38 min on 16 vCPUs (Intel Xeon)."]}}